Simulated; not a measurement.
{"formula": "NaAg2HCl4", "space_group": "Fmm2", "property": "relaxed structure and formation energy", "method": {"name": "r²SCAN", "program": "dft", "known_error": "On oxides and halides in our tests, it missed measured formation enthalpies by 0.07 eV per atom and volumes by 1% on average. Its competing phases and elements may have used any of our builds. Put on one zero, their energies agreed within 0.13 meV per atom in nine of ten, but about one magnetic run in fifty ended in another state."}, "notes": ["A learned potential took the relaxation's first steps, and DFT finished it. No distortion of lower symmetry was looked for, except any that an order of spins or orbitals brings, so the crystal may be unstable against one.", "The hull is built from a list of measured and predicted phases of these elements, in the same method. Most of those were relaxed by a learned potential and then loosely by DFT, which in a few left the potential's cell as it was.", "In our tests the cohesive energies of 22 transition metals missed by 0.4 eV per atom on average, and a compound carries its elements' errors in proportion.", "A label such as Cl1 counts that element's sites, in the structure's order.", "The formation energy is relative to bcc Na, fcc Ag, H₂ molecules and Cl₂ molecules.", "Our list of phases has no other structure of this formula, so none was compared.", "r²SCAN puts Cu's and Ag's filled d levels too high, so such a compound's gap is typically 1 to 2 eV too narrow, and can close."], "values": {"formation_energy_eV_per_atom": -0.942, "energy_above_hull_meV_per_atom": 50, "cohesive_energy_eV_per_atom": 2.73, "band_gap_eV": 1.76, "gap_is_direct": false, "least_direct_gap_eV": 3.38, "density_g_per_cm3": 3.68, "volume_Å3_per_atom": 21.54, "magnetic_order": "none", "dimensions_of_bonding": 3, "is_polar": true, "nearest_neighbours_Å": {"H–Cl": 1.56, "Ag–Cl": 2.72, "Na–Cl": 2.73}, "neighbours": {"Na": "6 Cl (2 at 2.73, 2 at 2.75 and 2 at 2.79 Å) [NaCl₆ octahedron, angles 67 to 104°]", "Ag": "6 Cl (2 at 2.72, 2 at 2.74 and 2 at 2.93 Å) [AgCl₆ octahedron, angles 85 to 101°]", "H": "2 Cl at 1.56 Å (164° apart)", "Cl1": "4 Ag (2 at 2.72 and 2 at 2.74 Å) and 1 Na at 2.75 Å", "Cl2": "1 H at 1.56 Å, 2 Na at 2.73 and 2.79 Å and 2 Ag at 2.93 Å"}, "shortest_distances_of_other_pairs_Å": {"Ag–Ag": 3.69, "Na–Ag": 3.94}, "lowest_mixture_of_other_formulas": [{"formula": "AgCl", "space_group": "Fm-3m", "share_of_atoms": 0.5, "formation_energy_eV_per_atom": -0.642, "structure_is_from": "the Materials Project"}, {"formula": "HCl", "space_group": "Cmc2_1", "share_of_atoms": 0.25, "formation_energy_eV_per_atom": -0.585, "structure_is_from": "the Materials Project"}, {"formula": "NaCl", "space_group": "Fm-3m", "share_of_atoms": 0.25, "formation_energy_eV_per_atom": -2.098, "structure_is_from": "the Materials Project"}], "energy_above_that_mixture_meV_per_atom": 50}, "structure": {"cell": {"a": 7.382, "b": 11.622, "c": 8.036}, "sites": [["Na", "4a", 0, 0, 0], ["Ag", "8b", 0.25, 0.25, 0.2381], ["H", "4a", 0, 0, 0.6826], ["Cl", "8c", 0, 0.2363, 0.9865], ["Cl", "8d", 0.2093, 0, 0.7102]], "relaxed_in": "r²SCAN", "before_relaxation": {"source": "a calculated one from the Alexandria database", "space_group": "Fmm2", "cell": {"a": 7.455, "b": 11.913, "c": 8.082}, "sites": [["Na", "4a", 0, 0, 0], ["Ag", "8b", 0.25, 0.25, 0.2384], ["H", "4a", 0, 0, 0.6804], ["Cl", "8c", 0, 0.2335, 0.9868], ["Cl", "8d", 0.2077, 0, 0.7082]]}}, "notes_on_the_results": {"notes": ["Through its 6 Cl, Na shares edges with 8 Ag, and corners with 4 Na (Na–Cl–Na 162°). Through its 6 Cl, Ag shares edges with 4 Na and 4 Ag, and corners with 6 Ag (Ag–Cl–Ag 165 to 173°).", "No moments survive from a start with parallel spins.", "The band gap is indirect, from the zone-boundary point k = (0, 0, 1) to Γ. The least direct gap lies at Γ. Here k is in the reciprocal axes of the conventional cell."]}, "run_times": {"relaxation_and_ground_state": ["The learned potential PET-MAD, first guess at the structure, which DFT may not use (8 atoms): 10 s on 4 vCPUs (AMD EPYC).", "r²SCAN single point, 2 runs (8 atoms): 20 s (245 k-points) and 23 s (75 k-points, spin-polarised) on 4 vCPUs (Intel Xeon).", "r²SCAN relaxation (8 atoms, 75 k-points, 5 steps): 17 s on 4 vCPUs (Intel Xeon).", "r²SCAN single point with band energies, 2 runs (8 atoms, 75 k-points): 7 s (bands at 19 k-points) and 14 s (bands at 63 k-points) on 4 vCPUs (Intel Xeon).", "Together these used 6.1 vCPU-minutes."]}}